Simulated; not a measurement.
{"formula": "WMoSe4", "space_group": "P-6m2", "property": "point defect", "of": {"defect": "Se vacancy", "site": ["Se", "2i", "2/3", "1/3", 0.3737]}, "method": {"name": "r²SCAN+rVV10 supercell at one k-point, searched from several starting structures in PBEsol, corrected for its size, and set against HSE06's band edges", "program": "VASP 6.6.1, with our DFT code for the band edges and the permittivity, and pydefect 0.10.1 for the correction", "known_error": "Seven anion vacancies' levels were 0.6 eV from measured ones on average; formation energies were 0.5 eV off for Schottky and Frenkel pairs, nearly all in halides, and a like calculation of neutral oxygen vacancies was 0.8 eV off."}, "notes": ["Charges from +2 to −2 were calculated, in a supercell of 54 atoms whose images lie 9.9 Å apart. There, at one mean-value k-point, away from Γ, VASP relaxed eleven defect structures with PBEsol, and then, with r²SCAN+rVV10, the best at each charge that the defect held. A relaxation stops, often at its first step in the second functional, once it is predicted to gain under 4 meV more in the first or 8 meV in the second, and that gain is counted. One that runs out of steps may have up to 50 meV left. The size correction (after Kumagai and Oba) uses a static permittivity of 6.6 to 15.5 by axis. Of two sites it is on the one that is lowest at a charge of +2, by 0.20 eV in PBEsol. Its other charges were started only there, and on another site its levels may differ."], "caution": "Some of these results are doubtful; see the notes after them.", "structure": {"cell": {"a": 3.305, "c": 13.125}, "sites": [["W", "1a", 0, 0, 0], ["Mo", "1d", "1/3", "2/3", 0.5], ["Se", "2h", "1/3", "2/3", 0.1267], ["Se", "2i", "2/3", "1/3", 0.3737]], "relaxed_in": "r²SCAN+rVV10", "starting_structure": "a calculated one from the Open Quantum Materials Database"}, "values": {"host_band_gap_eV": 1.42, "stable_charges": [0, -1], "transition_levels": [{"charges": "0/-1", "above_valence_band_eV": 0.88, "below_conduction_band_eV": 0.54}], "formation_energy_with_fermi_level_at_valence_band_top_eV": {"0": 2.16, "-1": 3.04, "-2": 4.7}, "formation_energy_with_fermi_level_in_mid_gap_eV": 2.16, "growth_for_these_energies": {"favours_the_defect": "most", "chemical_potentials_from_elements_at_0_K_eV": {"Se": -0.93}, "in_equilibrium_with": ["elemental W", "solid MoSe₂ from the Materials Project"]}, "opposite_growth": {"chemical_potentials_from_elements_at_0_K_eV": {"Se": 0.0}, "in_equilibrium_with": ["elemental Se"], "adds_to_formation_energy_eV": 0.93}, "unpaired_electrons": {"0": 0, "-1": 1}, "capture_of_a_carrier": {"charge_before": -1, "captures": "hole", "zero_phonon_line_eV": 0.88, "relaxation_energy_eV": 0.07, "mean_phonon_energy_meV": null, "huang_rhys_factor": null, "classical_barrier_to_nonradiative_capture_eV": null, "emission_peak_if_radiative_eV": 0.81, "emission_width_at_300_K_eV": 0.14}}, "ground_state": {"method": "r²SCAN+rVV10", "program": "our DFT code", "energy_above_hull_meV_per_atom": 3, "magnetic_order": "none"}, "notes_on_the_results": {"notes": ["Aligned by the mean electrostatic potential, HSE06's valence-band top lies 0.20 eV below r²SCAN+rVV10's, and its conduction-band bottom 0.19 eV above r²SCAN+rVV10's, whose gap is 1.03 eV with the supercell's settings. These values leave out spin–orbit coupling, which narrows the ground state's gap by 0.07 eV. Unless it is said below, a deep level stays put while those edges move, so its depth changes by that edge's shift.", "At a charge of 0, its 3 nearest Mo (at first 2.53 Å away) move about 0.05 Å inwards. At a charge of −1, with one unpaired electron and 73% of the atoms' spin on two Mo, its 3 nearest Mo (at first 2.53 Å away) move by under 0.05 Å on average.", "These energies put the crystal 3 meV per atom above its competing phases of other formulas, which is within the functional's error, so it is taken as level with them, which narrows the chemical potentials' range or fixes them.", "At a charge of −1 the defect can capture a hole from the valence-band top, which frees 0.88 eV. The atoms then move, by 1.4 amu^½ Å in mass-weighted distance, and give 0.07 eV to phonons, so the emission peaks at 0.81 eV. They relax too little within the cell for the phonons' energy to be told from noise, but by a classical estimate the band is 0.14 eV wide at half its height at 300 K. As it came, that energy is 23 meV, for a Huang–Rhys factor of 3.2, which is only for information. The two states' parabolas cross 2.2 eV up, which is the classical barrier to capture without light. Any error in HSE06's gap passes into these energies. With so little relaxation the barrier can't be told from noise either. In our tests in GaN, this method's emission peaks were 0.15 to 0.9 eV too low.", "The remaining notes are on the crystal's structure and ground state.", "The crystal's relaxation began in space group Amm2 with 6 atoms in the primitive cell, and ended within 0.03 Å of the higher symmetry of space group P-6m2.", "At its size, the gap in r²SCAN+rVV10 is typically 20 to 40% too narrow, by our tests, and can be under half the real one."]}, "run_times": {"this_property": ["Our DFT code, r²SCAN single point, 2 runs (6 atoms): 6 s (96 k-points) and 13 s (363 k-points) on 4 vCPUs (AMD EPYC).", "Our DFT code, r²SCAN single point with band energies, 4 runs (6 atoms): from 12 s (96 k-points, bands at 131 k-points) to 16 s (96 k-points, bands at 56 k-points) on 4 vCPUs (AMD EPYC), summing to 55 s.", "Our DFT code, HSE06 single point with band energies (6 atoms, 128 k-points, bands at 4 k-points): 72 s on 16 vCPUs (AMD EPYC).", "Our DFT code, r²SCAN DFPT Γ-point phonons, permittivity and Born charges with their ground state (6 atoms, 200 k-points, further k-points of its own for the field's response): 44 s on 16 vCPUs (AMD EPYC).", "pydefect, finite-size charge corrections, 12 runs: 2 to 3 s each on 4 vCPUs (AMD EPYC), summing to 30 s.", "Its runs, timed or not, include those on the perfect crystal, and any on an element, but not those behind its hull of competing phases."]}}